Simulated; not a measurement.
{"formula": "RbNaUBr6", "space_group": "P-31c", "property": "relaxed structure and formation energy", "method": {"name": "r²SCAN+U (U = 1 eV on uranium)", "program": "dft", "known_error": "On oxides and halides of Ce and uranium in our tests, it missed measured formation enthalpies by 0.04 eV per atom on average."}, "notes": ["A learned potential took the relaxation's first steps, and DFT finished it. No distortion of lower symmetry was looked for, except any that an order of spins or orbitals brings, so the crystal may be unstable against one.", "The values with spin–orbit coupling rest on a further run, with no atom moved and the spins started along c. All the others leave it out.", "The hull is built from a list of measured and predicted phases of these elements, in the same method. Most of those were relaxed by a learned potential and then loosely by DFT, which in a few left the potential's cell as it was.", "The energies of the metals with a U, and of O₂, F₂ and Cl₂, each have a shift that is fitted to measured formation enthalpies.", "The formation energy is relative to bcc Rb, bcc Na, uranium's fitted energy and solid Br₂.", "Our list of phases has no other structure of this formula, so none was compared.", "The moments on uranium are the spins alone, without the orbital moment, which opposes the spin and is usually as large or larger. The real moments on uranium, and their order, may be quite different, or they may vanish.", "Uranium has no stable isotope, so this crystal is radioactive.", "The formation energy isn't corrected for spin–orbit coupling.", "In our tests on UO₂, CeO₂ and CeF₃, the gap in r²SCAN+U was about 1 to 3 eV too narrow (against the measured gaps in Chen and Kaltsoyannis, J. Phys. Chem. C 126, 11426, 2022; Lukens et al., Chemical Science, 2023; and Itoh et al., Journal of Luminescence, 2009).", "With spin–orbit coupling a gap in r²SCAN+U is usually too narrow, so it needn't be nearer the real one than the gap without.", "r²SCAN+U can choose the wrong magnetic order, or give one to a crystal that really has none."], "caution": "Some of these results are doubtful; see the notes after them.", "values": {"formation_energy_eV_per_atom": -1.775, "energy_above_hull_meV_per_atom": 11, "band_gap_eV": 1.81, "gap_is_direct": true, "least_direct_gap_eV": 1.81, "density_g_per_cm3": 3.82, "volume_Å3_per_atom": 39.93, "magnetic_order": "ferromagnetic", "kind_of_order_is_decided_in_this_method": false, "net_moment_μB_per_formula_unit": 2.0, "band_gap_with_spin_orbit_eV": 1.46, "dimensions_of_bonding": 3, "is_polar": false, "nearest_neighbours_Å": {"U–Br": 2.8, "Na–Br": 2.97, "Rb–Br": 3.45}, "neighbours": {"Rb": "6 Br at 3.45 Å [RbBr₆ octahedron]", "Na": "6 Br at 2.97 Å [NaBr₆ octahedron, angles 80 to 96°]", "U": "6 Br at 2.80 Å [UBr₆ octahedron, angles 86 to 96°]", "Br": "1 U at 2.80 Å, 1 Na at 2.97 Å and 1 Rb at 3.45 Å"}, "lowest_mixture_of_other_formulas": [{"formula": "Na2UBr6", "space_group": "P-31m", "share_of_atoms": 0.5, "formation_energy_eV_per_atom": -1.713, "structure_is_by_analogy": true}, {"formula": "Rb2UBr6", "space_group": "P2_1/c", "share_of_atoms": 0.5, "formation_energy_eV_per_atom": -1.859, "structure_is_from": "Alexandria"}], "energy_above_that_mixture_meV_per_atom": 11}, "structure": {"cell": {"a": 7.469, "c": 14.876}, "sites": [["Rb", "2b", 0, 0, 0], ["Na", "2c", "1/3", "2/3", 0.25], ["U", "2d", "2/3", "1/3", 0.25], ["Br", "12i", 0.0175, 0.3767, 0.6399]], "relaxed_in": "r²SCAN+U (U = 1 eV on uranium)", "before_relaxation": {"source": "a calculated one from the Alexandria database", "space_group": "P-31c", "cell": {"a": 7.584, "c": 15.044}, "sites": [["Rb", "2b", 0, 0, 0], ["Na", "2c", "1/3", "2/3", 0.25], ["U", "2d", "2/3", "1/3", 0.25], ["Br", "12i", 0.0225, 0.3802, 0.6414]]}}, "notes_on_the_results": {"notes": ["Through its 6 Br, Na shares edges with 3 U. Through its 6 Br, U shares edges with 3 Na. That count leaves out Rb.", "The Na₂UBr₆ in the mixture lies 10 meV per atom below a measured form, which is in space group P-3m1 (COD 1529663).", "The magnetic order is undecided, since the lowest states are too close to rank with confidence. The spins lie 7.5 Å or more apart and hardly couple, so they would be paramagnetic at all but the lowest temperatures.", "Occupations of the f shells' natural orbitals, out of 1 for each spin, with U = 1 eV on uranium: U, majority 1.00 × 2, 0.15 × 2, 0.07, 0.04 × 2 and minority 0.09 × 2, 0.08, 0.04 × 2, 0.02, 0.00. These 5f orbitals are found without spin–orbit coupling, which would mix them, so the real states are combinations of them.", "The electrons with a U may settle in several states, and this is the lowest that a search found in this cell.", "The band gap is direct, at M. Both edges of the gap belong to the majority spin. The valence bands are as high at a point near k = (0.63, −0.27, 0.17), to within 0.01 eV. Here k is in the reciprocal axes of the conventional cell."]}, "run_times": {"relaxation_and_ground_state": ["The learned potential PET-OMat, first guess at the structure, which DFT may not use (18 atoms): 7 s on 4 vCPUs (AMD EPYC).", "r²SCAN+U single point, 8 runs (18 atoms): from 22 s (18 k-points, light settings) to 84 s (18 k-points, spin-polarised) on 4 vCPUs (Intel Xeon), summing to 6.8 min.", "r²SCAN+U single point, 4 runs (36 atoms, spin-polarised, light settings): from 30 s to 1.8 min (both of those: 16 k-points) on 16 vCPUs, summing to 4.2 min.", "r²SCAN+U search for the lowest filling of the orbitals, 2 runs (18 atoms, 4 k-points, spin-polarised, light settings): 20 to 25 s each on 4 vCPUs (Intel Xeon).", "r²SCAN+U relaxation, 3 runs (18 atoms, spin-polarised): from 97 s to 2.7 min (both of those: 75 k-points, 2 steps) on 16 vCPUs (Intel Xeon), summing to 6.3 min.", "r²SCAN+U single point with band energies, 3 runs (18 atoms, spin-polarised): from 27 s (75 k-points, bands at 30 k-points) to 55 s (75 k-points, bands at 37 k-points) on 16 vCPUs, summing to 2.1 min.", "r²SCAN+U+SOC single point with band energies, 2 runs (18 atoms, 12 k-points): 3.0 min (bands at 15 k-points) and 14 min (with a search for the band edges over many further k-points) on 16 vCPUs (Intel Xeon).", "Together these used 8.4 vCPU-hours."]}}